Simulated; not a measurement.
{"fragment": "SiBr", "formula": "SiBr", "covered_by": "Si*, 24 in the cell, or 15.6 a nm²", "face": "NbSi₂(10-12)", "about": "Part of a network of reactions for the thermal atomic layer deposition of NbSi2 on itself. The slab was cut from the crystal at rev-vdW-DF2's lattice (a = 4.810, c = 6.607 Å), and is 7.6 Å thick, with its lowest 52% of atoms held and Si outermost. In rev-vdW-DF2 it had the lowest surface energy, by only 1 to 3%, of 24 endings of 6 low-index faces that aren't polar, each in its smallest cell, at chemical potentials midway between those of the film's equilibria with its two neighbouring solids. In rev-vdW-DF2's tests of this slab with Cl, CO and an adatom, a finer k-mesh than the energies' moved an energy of adsorption by up to 0.006 eV (0.5%), a wider cell (where the site was the same) by 0.01 eV (1.0%), and more held layers by 0.03 eV (2.5%), where the percentages are of those energies' mean size.", "method": "Plane-wave PAW DFT in our DFT code. rev-vdW-DF2 made the structures and vibrations, from starts that learned potentials proposed, and r²SCAN+rVV10, optB88-vdW and RPBE are single points on those structures. optB88-vdW is close kin to rev-vdW-DF2, so their agreement shows little. RPBE has no dispersion, so it binds large fragments too weakly, to the slab and to each other. A star marks what is adsorbed. Energies are electronic, with no zero-point energy unless they say so. PET-MAD ran with D3 dispersion. The slab is Nb27Si60, with its lowest 45 atoms held, in a cell of 1.53 nm² by 25 Å, with a dipole correction. Its k-mesh is 2×2 shifted for structures and 3×3 shifted for energies, which are extrapolated from a Gaussian smearing of 0.2 eV. Each energy had a search for lower electronic states. rev-vdW-DF2's also tested for a magnet, and the other methods have spin only where it found one. In a bond or a structure the slab's atoms are marked (s) and the layer's (l), and z is from the slab's highest atom under the layer alone. Atoms count as bonded within 1.22 times the sum of their covalent radii plus 0.1 Å, and hollows of different stacking aren't told apart. Wavenumbers are with the slab held still, so by the reduced mass the stretch of a bond to one of its atoms is too low, by up to about half where that atom is much the lighter. The layer is held still too, so the stretch of a heavy atom's bond to one of its light atoms can be several times too low. The layer serves as the surface. Its atoms stay near their places in the lowest arrangement found in which all touch the slab, and none of the slab's moves by over about 1.8 Å. Each energy is taken against that layer alone. Whatever the equation names is added to the whole layer. Whether such a layer would form, or last at a process's temperature, isn't tested here.", "the_layer_alone_in_rev-vdW-DF2": {"copies_by_their_bonds": {"Si to 1 Nb and 1 Si": 9, "Si to 1 Si": 5, "Si to 1 Nb and 3 Si": 3, "Si to 2 Nb and 1 Si": 2, "Si to 2 Nb and 2 Si": 2, "Si to 2 Nb and 4 Si": 1, "Si to 1 Nb and 2 Si": 1, "Si to 2 Si": 1}, "contacts_of_bonding_length_between_copies": {"Si–Si": 39}, "it_rebuilds_the_face": "It moves atoms of the slab by up to about 0.9 Å."}, "known_errors": ["Against 9 binding energies of H, O and small molecules on Ru, Rh and Ir, derived from measurements, the mean absolute error was 0.33 eV (29% of the mean size) in rev-vdW-DF2, 0.49 (43%) in r²SCAN+rVV10, 0.33 (29%) in optB88-vdW and 0.29 (25%) in RPBE. In rev-vdW-DF2, all of them were too strong. RPBE's error is mostly that of NH₃ and two alkanes, which it binds too weakly or not at all. In rev-vdW-DF2, 7 differences between them of over 0.2 eV (0.61 on average) were 25% off, and 100% had the right sign. So rev-vdW-DF2 missed our pass mark (0.2 eV and 25%, with differences under 50% off and 85% right in sign). Trends between faces are barely tested. No measured case had a halogen, a precursor or a large ligand, or was on Mo or a compound.", "That check is of clean faces. Among spectators only two values were checked, water's binding among O on Ru and CO's barrier to burning among O on Rh (with 0.44 of a layer, against the measured 0.5), and the mean absolute error was 0.18 eV (20% of the mean size) in rev-vdW-DF2, 0.33 (37%) in r²SCAN+rVV10, 0.18 (21%) in optB88-vdW and 0.27 (30%) in RPBE. These are too few for a pass.", "A lower arrangement may exist. A fragment that is no step's reactant has seldom had such a start.", "Of 161 random states and tops on covered faces, a search twice as long from another seed found one lower by over 0.1 eV for 29 (18%), by 1.12 eV at most, and only a higher one for 25. It found one for 1 of the 2 that had none.", "In 14 random cases with no spin in the narrower cells, VASP's r²SCAN+rVV10 gave the saddles' heights over their two ends within 0.008 eV of this program's on average (1.0% of their mean size), and 0.04 eV at worst."], "search": "The learned potential PET-MAD relaxed 40 starts, and then 16 changes to the lowest. Another learned potential relaxed the lowest again, with more starts. DFT relaxed 4 of the proposed structures.", "reaction": "SiH4(g) + HBr(g) → SiBr* + 2.5 H2(g)", "its_energy_eV": {"covered": {"rev-vdW-DF2": -1.47, "r²SCAN+rVV10": -1.63, "optB88-vdW": -1.33, "RPBE": -1.04, "range": "0.59 eV, 43% of their mean size (0.30 eV without RPBE)", "signs": "agree"}, "clean": {"rev-vdW-DF2": -1.74, "r²SCAN+rVV10": -1.74, "optB88-vdW": -1.62, "RPBE": -1.21}}, "rise_from_the_clean_face_eV": {"rev-vdW-DF2": 0.27, "r²SCAN+rVV10": 0.11, "optB88-vdW": 0.28, "RPBE": 0.17, "range": "0.17 eV, 82% of their mean size (0.17 eV without RPBE)", "signs": "agree"}, "in_rev-vdW-DF2": {"bonded": "Si to 3 Si", "bonded_on_the_clean_face": "Si to 2 Nb and 2 Si", "bonds_to_the_slab_Å": {"Si1–Si(l)": [2.3, 2.34, 2.4]}, "own_bonds_Å": {"Si1–Br2": 2.25}, "bader_charge_e": 0.03, "bader_charges_e": {"Si1": 0.67, "Br2": -0.64}, "work_function_eV": {"the_layer_alone": 4.73, "with_it": 4.79}, "wavenumbers_cm-1": "35 35 129 275 329 459", "structure_Å": "Si1 0.00 0.00 2.77; Br2 -0.43 0.31 4.95; Si(l) 1.90 0.57 1.61; Si(l) -1.30 0.94 0.98; Si(l) -0.05 -2.00 1.55"}, "doubts": ["Some of these results are doubtful; see the notes after them."], "notes_on_the_results": {"doubts": ["SiBr* moves an atom of the slab or the layer by 1.18 Å, so it doesn't simply lie on the face as that was cut.", "In rev-vdW-DF2 1 of 4 starts of SiBr* didn't stay as they were. The lowest of those moved an atom of the surface by 1.7 Å, 0.47 eV below the given state, which may be short-lived.", "The layer itself may not last. In rev-vdW-DF2 a structure of it in which a copy rose out of contact with the slab lay 0.68 eV lower, and was set aside."]}, "run_times": ["a search for a fragment's layers with the learned potential PET-MAD (120 atoms): 4,608 s on 16 vCPUs (AMD EPYC).", "anneals by molecular dynamics, and relaxations with a learned potential, and not DFT (111 atoms): 106 s on one shared H100.", "relaxations with a learned potential, and not DFT, 2 runs (111 to 113 atoms): 2 to 6 s each on one shared H100.", "rev-vdW-DF2 relaxation of a slab in our DFT code, 12 runs (111 to 113 atoms): 72 to 261 s each on 16 vCPUs (AMD EPYC, Intel Xeon).", "rev-vdW-DF2 single point on a slab in our DFT code, with a search for lower electronic states, 3 runs (111 to 113 atoms): 44 to 217 s each on 16 vCPUs (AMD EPYC, Intel Xeon).", "a search for a fragment's poses with the learned potential PET-MAD (113 atoms): 364 s on 16 vCPUs (AMD EPYC).", "r²SCAN+rVV10 single point on a slab in our DFT code, with a search for lower electronic states, 2 runs (111 to 113 atoms): 206 to 576 s each on 16 vCPUs (AMD EPYC, Intel Xeon).", "optB88-vdW single point on a slab in our DFT code, with a search for lower electronic states, 2 runs (111 to 113 atoms): 43 to 54 s each on 16 vCPUs (AMD EPYC).", "RPBE single point on a slab in our DFT code, with a search for lower electronic states, 2 runs (111 to 113 atoms): 38 to 48 s each on 16 vCPUs (AMD EPYC).", "rev-vdW-DF2 force constants of an adsorbate by finite differences in our DFT code (113 atoms): 150 s on 16 vCPUs (AMD EPYC)."]}